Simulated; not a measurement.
{"formula": "Fe2TiO4", "space_group": "Imma", "property": "the elastic constants, and the bulk, shear and Young's moduli, in a hybrid", "method": {"name": "small strains in a hybrid, starting from the crystal as relaxed in r²SCANh", "program": "dft", "run_in": "r²SCANh", "in_general": "The crystal is strained slightly along each independent direction, in the hybrid that relaxed it and its own magnetic order. Each cell's atoms are relaxed on a coarse k-mesh, and r²SCAN's change of stress on a fine one corrects for that, except in a magnetic or correlated insulator, or where a strain nearly closes r²SCAN's gap. The moduli are Hill's means at 0 K. The DFT code relaxes the crystal and each strained cell's atoms, and gives the stresses. Our own scripts combine them and fit the constants.", "caveats": ["The real crystal is a cubic inverse spinel, with Ti and Fe mixed on the octahedral sites. This is an ordered model of it, in Imma, whose a and b axes lie at 45° to the cube's."]}, "caution": "Some of these results are doubtful; see the notes after them.", "values": {"bulk_modulus_in_GPa": null, "shear_modulus_in_GPa": null, "Young's_modulus_in_GPa": null}, "structure": {"cell": {"a": 5.833, "b": 5.939, "c": 8.837}, "sites": [["Fe", "4c", 0.25, 0.25, 0.25], ["Fe", "4e", 0, 0.25, 0.6372], ["Ti", "4a", 0, 0, 0], ["O", "8h", 0, 0.005, 0.2197], ["O", "8i", 0.2268, 0.25, 0.0031]], "relaxed_in": "r²SCANh", "starting_structure": "a guess, made by putting its elements into the structure of NiFe2O4 from the Materials Project"}, "notes_on_the_results": {"notes": ["There are no reliable elastic constants in r²SCANh. A strained cell lies 3.0 meV per atom lower than it would if its stress were linear in the strain, so the stresses give no reliable elastic constants. That can happen where a strain lets an open shell's orbitals or spins settle into another state, or where the crystal is near an instability.", "A linear fit to the stresses all the same gives, in GPa, C₁₁ = 232, C₁₂ = 95.5, C₁₃ = 151, C₂₂ = 328, C₂₃ = 131, C₃₃ = 244, C₄₄ = 51.8, C₅₅ = 56.9, C₆₆ = −4.4 (atoms relaxed under strains of about 1%, x along a and y in the plane of a and b). By those the crystal would be mechanically unstable. These numbers may be far off, and don't count as results."]}, "run_times": {"this_calculation": ["r²SCANh relaxation in a fixed cell for the elastic constants, 7 runs (14 atoms, 75 k-points, spin-polarised): from 3.8 min (3 steps) to 33 min (7 steps) on 16 vCPUs, summing to 2.7 h."]}}